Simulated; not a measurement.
{"formula": "Y2Pd5Sn2", "space_group": "P4/mmm", "property": "optical response and colour of a metal", "method": {"name": "r²SCAN", "program": "dft", "known_error": "In our tests on 21 metals, its reflectance near 633 nm missed the measured one by 4 percentage points in the median, but by 19 to 28 in copper, TiN and AuAl₂, and in an earlier test by 38 in VN."}, "notes": ["The spectrum is that of independent particles, without local fields or spin–orbit coupling. The free electrons' damping isn't calculated, but taken as 0.1 eV. The transitions between bands are smeared by 0.1 eV, and their lifetimes, which would smooth peaks and dips, are left out.", "A reflectance is a flat surface's at normal incidence, and the colour is that of its mirror reflection in daylight. They and ε are means over polarisations. The film is free-standing and has that mean ε, and the sunlight is AM1.5G. The sphere is far smaller than the wavelength, and a value for a range is a mean over photon energy.", "The lowest plasmon is taken as the first energy at which ε₁ rises through zero with an ε₂ under 2, or under 5 if that zero is sharp. The strongest peak of energy loss can lie far higher. Over 8 eV ε₁ often grazes zero, so the plasmon can be many eV wide, and another zero could have counted. Its energy hasn't been tested against measurement."], "values": {"unscreened_plasma_energy_of_free_electrons_eV": 3.6, "least_unscreened_plasma_energy_over_polarisations_eV": 2.77, "polarisation_of_plasmon_and_onset": "across c", "lowest_plasmon_eV": 11.72, "interband_onset_eV": null, "reflectance_percent": {"450 nm": 49, "550 nm": 52, "633 nm": 63, "650 nm": 65}, "permittivity_at_633_nm": {"ε1": -9.3, "ε2": 17}, "interband_ε2": {"0.5 eV": 33, "0.75 eV": 33, "1 eV": 30, "1.25 eV": 38, "1.5 eV": 35, "2 eV": 16, "3 eV": 11, "5 eV": 7.6}, "plasmonic_quality_−ε1/ε2_at_633_nm": 0.54, "colour_CIELAB": {"L*": 78, "a*": 6, "b*": 5, "C*": 8}, "sunlight_absorbed_by_an_opaque_piece_percent": 41, "daylight_through_a_10_nm_film_percent": 31, "width_of_hyperbolic_range_eV": 0.0, "absorption_of_a_small_sphere_in_water_um2_per_um3": {"400 to 700 nm": 19, "700 to 1350 nm": 4.0}, "mean_interband_ε2_from_800_to_2500_nm": 34}, "structure": {"cell": {"a": 4.315, "c": 9.526}, "sites": [["Y", "1a", 0, 0, 0], ["Y", "1b", 0, 0, 0.5], ["Pd", "1c", 0.5, 0.5, 0], ["Pd", "4i", 0, 0.5, 0.2024], ["Sn", "2h", 0.5, 0.5, 0.3556]], "relaxed_in": "r²SCAN", "starting_structure": "a guess, made by putting other elements into a known structure and scaling its cell"}, "ground_state": {"method": "r²SCAN", "program": "dft", "energy_above_hull_meV_per_atom": 113, "magnetic_order": "none"}, "notes_on_the_results": {"notes": ["The free electrons' plasma energy is 3.60 eV (4.0 across c and 2.8 along c). The plasmon is given for light polarised across c, where the crystal conducts best. That polarisation's ε₁ first rises through zero at 0.82 eV, but with an ε₂ of 22 that is too damped to count as a plasmon. The lowest zero that is sharp, or has little loss, is the plasmon at 11.72 eV.", "Up to 8 eV, the mean ε₂ of the transitions between bands has a local peak of 38 at 1.2 eV. For light polarised across c, the ε₂ of the transitions between bands is already over 1 at 0.3 eV, the lowest energy that is looked at, so no onset is given. A clear window, in which it stays under 1 just above the plasmon, is looked for only where the plasmon lies under 5 eV.", "At 633 nm, depending on the polarisation, it reflects 61% across c and 68% along c, a contrast of 7 points.", "The absorption of a small sphere of it in water has no strong, clear peak between 0.5 and 5 eV, but rises to 67 μm² per μm³ by 5 eV. The sphere's plasmon needs ε₁ near −3.5 and a small ε₂.", "From 0.38 eV to 0.82 eV, ε₁ is negative for one polarisation and positive for another, and that is the widest of several such stretches. But to count as hyperbolic it has to be larger in size than ε₂ in both, and no such range is 0.05 eV wide. Within that stretch it comes nearest at 0.52 eV, where ε is −37 + 34i across c and 29 + 59i along c."]}, "run_times": {"this_property": ["r²SCAN single point with independent-particle optics (9 atoms, 384 k-points, 192-point k-mesh for the optics, 158 bands, k·p interpolation between the k-points): 94 s on 4 vCPUs (AMD EPYC)."]}}